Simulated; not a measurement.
{"formula": "TaRu3", "space_group": "P6_3/mmc", "property": "Bader charges", "method": {"name": "r²SCAN, with Bader's analysis of the density", "program": "our DFT code", "known_error": "In our tests on over 100 crystals, our DFT code's and VASP's mean charges of an element differed by 0.01 e in the median, and by about 0.3 e at most, in perchlorates, where our DFT code's match a calculation with all the electrons."}, "notes": ["A Bader charge is not an oxidation state: in a salt it's usually smaller, and in an alloy it also counts how the atoms share the space.", "Our own script averages the atoms' charges, and gives any maximum of the density on a bond between two like atoms of a non-metal or metalloid to those atoms.", "Electrons between the atoms, as in an electride, count as an atom's unless the density has a maximum there.", "The values leave out spin–orbit coupling."], "caution": "The crystal's structure or ground state is in some doubt; see the notes after the results.", "values": {"mean_charges_e": {"Ta": 1.41, "Ru": -0.47}, "mean_basin_volumes_Å3": {"Ta": 12.3, "Ru": 15.3}}, "structure": {"cell": {"a": 5.554, "c": 4.35}, "sites": [["Ta", "2c", "1/3", "2/3", 0.25], ["Ru", "6h", 0.8336, 0.6672, 0.25]], "relaxed_in": "r²SCAN", "starting_structure": "a calculated one from the Materials Project"}, "ground_state": {"method": "r²SCAN", "program": "our DFT code", "energy_above_hull_meV_per_atom": 76, "magnetic_order": "none"}, "notes_on_the_results": {"notes": ["The remaining notes are on the crystal's structure and ground state.", "Another structure of this formula, one from the Materials Project in space group Pm-3m, lies 11 meV per atom below the crystal."]}, "run_times": {"this_property": ["Our DFT code, r²SCAN single point with Bader charges (8 atoms, 972 k-points): 12 s on 4 vCPUs (AMD EPYC)."]}}